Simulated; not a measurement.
{"formula": "MgZn3S4", "space_group": "P-43m", "property": "point defect", "of": {"defect": "Gd on Zn's site"}, "method": {"name": "HSE06 supercell at one k-point, with the atoms held where r²SCAN left them after a search in PBEsol, and corrected for its size, with the 4f electrons of Gd held in the core, as many as Gd³⁺ has", "program": "VASP 6.6.1, with our DFT code for the band gap and the permittivities, and pydefect 0.10.1 for the correction", "known_error": "This sort of defect wasn't checked systematically, but donors' levels deeper than 0.1 eV were 0.3 eV from measured ones on average, and anion vacancies' 0.5 eV; any level at which the 4f shell of Gd gains or loses an electron is missing, and so is any charge that needs one."}, "notes": ["The 4f electrons of Gd are held in the core, so any band edge, level or trapping that they would bring is left out.", "Only the nearest neighbours are listed, so longer bonds may be left out.", "The remaining notes are on the crystal's structure and ground state.", "The gap in r²SCAN is typically 20 to 30% too narrow, by our tests."], "caution": "Some of these results are doubtful; see the notes after them.", "structure": {"cell": {"a": 5.458}, "sites": [["Mg", "1a", 0, 0, 0], ["Zn", "3c", 0, 0.5, 0.5], ["S", "4e", 0.2562, 0.2562, 0.2562]], "relaxed_in": "r²SCAN", "starting_structure": "a calculated one from the Materials Project"}, "values": {"host_band_gap_eV": 3.57, "stable_charges": [1, 0, -1], "transition_levels": [{"charges": "+1/0", "above_valence_band_eV": 3.52, "below_conduction_band_eV": 0.05, "kind": "shallow donor"}, {"charges": "0/-1", "above_valence_band_eV": 3.56, "below_conduction_band_eV": 0.01}]}, "ground_state": {"method": "r²SCAN", "program": "our DFT code", "energy_above_hull_meV_per_atom": 19, "magnetic_order": "none"}, "notes_on_the_results": {"notes": ["Charges from +1 to −3 were calculated, in a supercell of 48 atoms whose images lie 9.5 Å apart. There, at one mean-value k-point, away from Γ, VASP relaxed 15 defect structures with PBEsol, and then, with r²SCAN, the best at each charge that the defect held. A relaxation stops, often at its first step in the second functional, once it is predicted to gain under 4 meV more in the first or 8 meV in the second, and that gain is counted. One that runs out of steps may have up to 50 meV left. The size correction (after Kumagai and Oba) uses a static permittivity of 8.0.", "VASP then ran HSE06 on four of the defect's structures and on the perfect cell, with the atoms held. Those are the states that were stable in r²SCAN or might become so, and the hybrid hasn't tested any other charge. The valence-band top is the perfect cell's highest level, moved by r²SCAN's step from its k-point to the true top, and the gap of 3.6 eV is HSE06's by our DFT code.", "As the Fermi level rises through the gap, the defect's charge goes from +1 to 0, then −1. (+1/0) is shallow: no deeper state of its electron was found, and a hydrogen-like model with a calculated band mass of 0.22 free-electron masses binds it by roughly 0.048 eV. (0/−1) lies 3.56 eV above the valence-band top and 0.01 eV below the conduction-band bottom.", "Counting from the valence-band top, the study from r²SCAN's energies, in the same gap, has (+1/−1) at 3.47 eV.", "At a charge of +1, it has 4 S at 2.61 Å, where Zn had 4 S at 2.34 Å. At a charge of −1, it has 4 S at 2.61 to 2.72 Å and 2 Zn at 3.03 to 3.06 Å, where Zn had 4 S at 2.34 Å, and 2 Zn atoms have moved 0.8 to 0.9 Å towards the defect's site.", "A shallow level's depth isn't the hybrid's own, since the model takes its mass and permittivity from the study in r²SCAN. The level (0/−1) lies so near the conduction-band bottom that the charge −1 may not be stable. HSE06 often makes so wide a gap too narrow, by a few tenths of an eV or, in the widest, by over 2 eV, so levels may lie further from one edge or both than is given, and one just inside the true gap may be missed."]}, "run_times": {"this_property": ["Our DFT code, r²SCAN single point (8 atoms, 54 k-points): 6 s on 4 vCPUs (AMD EPYC).", "Our DFT code, HSE06 single point with band energies (8 atoms, 54 k-points, bands at 1 k-point): 13 s on 16 vCPUs (AMD EPYC).", "Our DFT code, r²SCAN single point with band energies (8 atoms, 108 k-points, bands at 4 k-points): 4 s on 4 vCPUs (AMD EPYC).", "Our DFT code, r²SCAN DFPT Γ-point phonons, permittivity and Born charges with their ground state (8 atoms, 5×5×5 k-mesh, further k-points of its own for the field's response): 27 s on 16 vCPUs (Intel Xeon).", "pydefect, finite-size charge corrections, 26 runs: 2 to 3 s each on 4 vCPUs (Intel Xeon), summing to 58 s.", "Its runs, timed or not, include those on the perfect crystal, and the semilocal search for the defect's structures."]}}